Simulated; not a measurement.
{"formula": "LaNiRu2Ga4", "space_group": "R-3m", "property": "orbital make-up of the electronic states", "method": {"name": "r²SCAN, with Löwdin's projections of the states", "program": "our DFT code", "known_error": "In our tests on 61 crystals, our DFT code and VASP agreed within 0.05 eV on a centre and 1 point on a share nine times in ten, but another choice of orbitals often changes a share by 10 to 60% of itself, and typically moves a centre by 0.1 eV, or by 0.3 for an early metal's d and 0.7 for a metal's p."}, "notes": ["Our DFT code projects the states on free atoms' orbitals, made orthogonal by Löwdin's method, and our own script averages over energy, so counts and shares are approximate.", "A shell's centre is the mean energy of the middle 80% of its filled states, over all its element's atoms, and its marks are the means around their 10% and 90% points. Its count includes its share of the bonds, so a formally empty shell has one too.", "Energies are from the Fermi level, and states are counted down to −12 eV, or −17 for La 5d, Ga 4s and Ga 4p. A shell may have gaps between its marks, so its centre is a mean and needn't be a level. Weight in a distant band can pull a mark far out, and the centre too.", "Densities of states are of both spins, and are converged to about 5%, except beside narrow peaks and in dips. Those at the Fermi level are averaged over about 0.1 eV, so beside a steep edge they take in its tail.", "The rest of the states lies in shells that aren't named, such as most elements' outer s, or in no orbital, as between the atoms. Most metals' empty p shells aren't projected on, so their neighbours' counts and shares take in part of that weight.", "The d shell of La is wide enough to take in part of the neighbours' states, so its weight in the filled states and at the Fermi level can be too high.", "The f shell of La is empty in the free atom, so its count is mixed in from other states, and its weight in the filled states and at the Fermi level depends much on the projection."], "values": {"filled_shells": {"La 5d": {"electrons_per_atom": 2.1, "centre_eV": -1.86, "lower_mark_eV": -6.1, "upper_mark_eV": -0.2}, "La 4f": {"electrons_per_atom": 0.1, "centre_eV": -1.39, "lower_mark_eV": -4.3, "upper_mark_eV": -0.1}, "Ni 3d": {"electrons_per_atom": 8.9, "centre_eV": -1.97, "lower_mark_eV": -3.5, "upper_mark_eV": -0.9}, "Ru 4d": {"electrons_per_atom": 7.5, "centre_eV": -2.06, "lower_mark_eV": -4.8, "upper_mark_eV": -0.6}, "Ga 4s": {"electrons_per_atom": 1.1, "centre_eV": -6.91, "lower_mark_eV": -9.4, "upper_mark_eV": -3.3}, "Ga 4p": {"electrons_per_atom": 2.1, "centre_eV": -3.45, "lower_mark_eV": -7.9, "upper_mark_eV": -0.8}}, "states_at_the_fermi_level_per_eV_per_atom": 0.56, "mean_states_per_eV_per_atom_in_ranges_from_the_fermi_level": {"−1.5 to 0 eV": 1.0, "−0.3 to 0 eV": 0.7, "0 to 0.3 eV": 0.44, "0 to 1.5 eV": 0.48}, "shares_at_the_fermi_level_percent": {"Ru 4d": 39, "Ga 4p": 24, "La 5d": 18, "Ni 3d": 11, "La 4f": 2, "Ga 4s": 2, "the rest": 4}, "states_at_the_fermi_level_per_eV_per_atom_of_its_element": {"La 5d": 0.79, "La 4f": 0.11, "Ni 3d": 0.47, "Ru 4d": 0.87, "Ga 4s": 0.024, "Ga 4p": 0.26}}, "structure": {"cell": {"a": 4.199, "c": 26.592}, "sites": [["La", "3a", 0, 0, 0], ["Ni", "3b", 0, 0, 0.5], ["Ru", "6c", 0, 0, 0.2277], ["Ga", "6c", 0, 0, 0.1323], ["Ga", "6c", 0, 0, 0.4075]], "relaxed_in": "r²SCAN", "starting_structure": "a calculated one from the Alexandria database"}, "ground_state": {"method": "r²SCAN", "program": "our DFT code", "energy_above_hull_meV_per_atom": 79, "magnetic_order": "none"}, "notes_on_the_results": {"notes": ["Within 1.5 eV of the Fermi level the density of states, per eV and atom and averaged over about 0.1 eV, is highest (1.73) at the lower end of that range. Within 1.5 eV of the Fermi level it is lowest (0.31) at +0.35 eV."]}, "run_times": {"this_property": ["Our DFT code, r²SCAN single point with density of states (8 atoms, 10×10×10 k-mesh, 18×18×18 k-mesh for the density of states): 44 s on 16 vCPUs (AMD EPYC)."]}}